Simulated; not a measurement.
{"formula": "K4Sc3GaO8", "space_group": "R-3m", "property": "spin–orbit splittings at the band edges", "method": {"name": "r²SCAN with spin–orbit coupling", "program": "dft", "known_error": "In our tests on 11 semiconductors with no atom heavier than tellurium, r²SCAN's split-off energies were typically 5% under the measured ones (in Carrier and Wei, arXiv:cond-mat/0403409), while its gaps are usually too narrow, and its spin splittings have had only one test against measurement (Sakano et al., arXiv:1205.3005)."}, "notes": ["The bands, and so the gap, were made self-consistent with spin–orbit coupling, with no atom moved.", "The crystal has an inversion, which with time reversal keeps every level twofold, so no band's spins are split.", "The remaining notes are on the crystal's structure and ground state.", "The gap in r²SCAN is typically 20 to 30% too narrow, by our tests."], "structure": {"cell": {"a": 6.346, "c": 18.273}, "sites": [["K", "3a", 0, 0, 0], ["K", "9e", 0.5, 0, 0], ["Sc", "9d", 0.5, 0, 0.5], ["Ga", "3b", 0, 0, 0.5], ["O", "6c", 0, 0, 0.2258], ["O", "18h", 0.1623, 0.8377, 0.5589]], "relaxed_in": "r²SCAN", "starting_structure": "a calculated one from the Alexandria database"}, "values": {"r²SCAN_gap_without_the_coupling_eV": 3.89, "r²SCAN_gap_with_the_coupling_eV": 3.87, "valence_top_at": "Γ", "conduction_bottom_at": "Γ", "valence_spin_splitting_meV": 0, "valence_spin_splitting_coefficient_α_eV_Å": 0, "conduction_spin_splitting_meV": 0, "conduction_spin_splitting_coefficient_α_eV_Å": 0}, "ground_state": {"method": "r²SCAN", "program": "dft", "energy_above_hull_meV_per_atom": 65, "magnetic_order": "none"}, "notes_on_the_results": {"notes": ["Without the coupling, neither edge is a threefold level that lies clear of the other bands, so no split-off energy is given."]}, "run_times": {"this_property": ["r²SCAN+SOC single point with band energies (16 atoms, 4×4×4 k-mesh, with a search for the band edges over many further k-points): 17 s on 16 vCPUs (Intel Xeon)."]}}